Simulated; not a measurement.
{"formula": "AcUZrO6", "space_group": "P-31c", "property": "magnetic ordering temperature, exchange couplings and magnons", "method": {"name": "r²SCAN+U (U = 1 eV on uranium) fit to collinear orders' energies, with a classical Monte Carlo", "program": "The DFT code and UppASD 6.0.2", "known_error": "Our tests had too few crystals with such spins to give its error."}, "notes": ["These values belong to the calculated collinear order, which may well not be the real one, and another order would have others.", "The couplings are from the energies of collinear orders, with the relaxed crystal held. 10 runs were made, in cells of up to 36 atoms. The k-meshes have 16 to 48 points.", "The Curie–Weiss temperature is much rougher than an ordering temperature, and can have the wrong sign where couplings compete.", "With the same couplings, quantum spins S would have mean-field and Curie–Weiss temperatures (S + 1)/S times as large as these classical ones.", "With a U the couplings and magnons may still be too strong. Classical spins order too low, which can hide that in the temperature.", "The remaining notes are on the crystal's structure and ground state.", "The ground state's moments on uranium are the spins alone, without the orbital moments that spin–orbit coupling brings. The real moments on uranium, and their order, may be quite different, or they may vanish.", "In our tests on UO₂, CeO₂ and CeF₃, the gap in r²SCAN+U was about 1 to 3 eV too narrow (against the measured gaps in Chen and Kaltsoyannis, J. Phys. Chem. C 126, 11426, 2022; Lukens et al., Chemical Science, 2023; and Itoh et al., Journal of Luminescence, 2009).", "With spin–orbit coupling a gap in r²SCAN+U is usually too narrow, so it needn't be nearer the real one than the gap without.", "r²SCAN+U can choose the wrong magnetic order, or give one to a crystal that really has none."], "caution": "Some of these results are doubtful; see the notes after them.", "values": {"curie_temperature_K": null}, "structure": {"cell": {"a": 5.715, "c": 10.375}, "sites": [["Ac", "2b", 0, 0, 0], ["U", "2c", "1/3", "2/3", 0.25], ["Zr", "2d", "2/3", "1/3", 0.25], ["O", "12i", 0.0059, 0.3686, 0.6429]], "relaxed_in": "r²SCAN+U (U = 1 eV on uranium)", "starting_structure": "a calculated one from the Alexandria database"}, "ground_state": {"method": "r²SCAN+U", "program": "dft", "energy_above_hull_meV_per_atom": 64, "magnetic_order": "ferromagnetic", "kind_of_order_is_decided_in_this_method": false}, "notes_on_the_results": {"notes": ["Because of the f moments of U, none of the figures below is given as a value.", "They are fitted to E = −Σ J e·e over pairs of unit vectors, so a positive J favours parallel spins. There are 3 couplings, out to 8.4 Å, which take in those of longer bonds. The fit misses the energies by 0.00 meV per spin, where those energies span 0.25 meV per spin. The spins are U 1.0 μB, by the orders' net moments. Spin–orbit coupling is left out, and the functional describes the f moments of U badly, so what follows may be far from the truth.", "The chief couplings in meV, each with the first atom's number of such neighbours: U–U +0.05 (6 at 5.72 Å), +0.02 (6 at 6.15 Å), 0.00 (6 at 8.39 Å).", "All of one atom's couplings add up to: U +0.35 meV.", "In the model this order is stable against every small turn, so no spiral, canting or other order lies lower.", "In a classical Monte Carlo (UppASD) it orders at 1.0 K, against 1.4 K in mean field. The Curie–Weiss temperature is +1.4 K for these classical spins.", "Magnons, by UppASD's linear spin-wave theory without anisotropy: their band is 0.99 meV wide, and the stiffness D of ħω = Dq² is 3.5 meV Å², the geometric mean of three principal values that run from 2.1 to 4.5. That is an exchange stiffness A of 0.01 pJ/m.", "The remaining notes are on the crystal's structure and ground state.", "The magnetic order is undecided, since the lowest states are too close to rank with confidence."]}, "run_times": {"this_property": ["r²SCAN+U single point, 2 runs (18 atoms, 48 k-points, spin-polarised): 53 to 80 s each on 4 vCPUs (Intel Xeon).", "r²SCAN+U single point, 8 runs (36 atoms, spin-polarised): from 23 s (32 k-points) to 1.7 min (16 k-points) on 16 vCPUs (Intel Xeon), summing to 8.8 min.", "UppASD, classical Heisenberg Monte Carlo temperature scan with the model's ground state and spin waves (2 spins and 18 couplings per cell, supercells of some thousands of spins): 18 s on 16 vCPUs (AMD EPYC).", "Together these used 2.6 vCPU-hours."]}}